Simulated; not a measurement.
{"formula": "Rh2MoO6", "space_group": "P-31m", "property": "band gap", "method": {"name": "HSE06, without phonons or spin–orbit coupling, but for the values that name the coupling", "program": "dft", "known_error": "In our tests on 13 compounds of Ru, Rh or Os without moments, to which it gave under 2.3 eV, HSE06's gap was always wider than the measured one, by 0.35 eV on average."}, "notes": ["HSE06's band edges were sought on its k-mesh, at points where the ground state's bands lie at or near their edges, and where its own levels pointed to a narrower gap. So a place that symmetry doesn't fix is usually taken from those bands, and is only rough.", "The change that spin–orbit coupling makes to the gap is from HSE06 made self-consistent with it.", "Coordinates of k are in the reciprocal axes of the conventional cell."], "caution": "The crystal's structure or ground state is in some doubt; see the notes after the results.", "values": {"band_gap_eV": 0.78, "gap_type": "indirect", "valence_top_at": "near k = (0.6, −0.2, 0.22)", "conduction_bottom_at": "Γ", "least_direct_gap_eV": 0.89, "least_direct_gap_at": "Γ", "band_gap_with_spin_orbit_eV": 0.73, "gap_type_with_spin_orbit": "indirect, but nearly direct", "least_direct_gap_with_spin_orbit_eV": 0.76}, "structure": {"cell": {"a": 5.03, "c": 4.258}, "sites": [["Rh", "2c", "1/3", "2/3", 0], ["Mo", "1b", 0, 0, 0.5], ["O", "6k", 0.3247, 0, 0.2521]], "relaxed_in": "r²SCAN", "starting_structure": "a calculated one from the Alexandria database"}, "ground_state": {"method": "r²SCAN", "program": "dft", "energy_above_hull_meV_per_atom": 46, "band_gap_eV": 0.0, "magnetic_order": "none"}, "notes_on_the_results": {"notes": ["The structure was relaxed as a metal's, since r²SCAN leaves it no gap.", "The remaining notes are on the crystal's structure and ground state.", "The crystal lies 46 meV per atom above another structure of this formula, a measured one (COD 1008254) in space group P4_2/mnm.", "The ground state's bands, in r²SCAN, touch or overlap only slightly, and that functional can close a real gap."]}, "run_times": {"this_property": ["HSE06 single point with band energies, 2 runs (9 atoms, 162 k-points): 21 s (bands at 6 k-points) and 25 s (bands at 3 k-points) on 16 vCPUs (Intel Xeon).", "HSE06 single point (9 atoms, 162 k-points): 30 s on 16 vCPUs (Intel Xeon).", "r²SCAN+SOC single point with band energies (9 atoms, 324 k-points, with a search for the band edges over many further k-points): 8 s on 16 vCPUs (Intel Xeon).", "HSE06+SOC single point with band energies, 2 runs (9 atoms, 162 k-points, bands at 3 k-points): 2.3 to 3.1 min each on 16 vCPUs (Intel Xeon).", "Together these used 1.8 vCPU-hours."]}}